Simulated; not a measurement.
{"material": "Cr(110) on Ga₂O₃(11−20) (corundum structure)", "family": "metal films on oxides and halides", "design": {"metal": "Cr(110)", "substrate": "alpha-Ga2O3(11-20)"}, "interface": "Cr(110) on Ga₂O₃(11−20) (corundum structure)", "metal_structure": "bcc", "model": "A clean film on a clean face, at 0 K. It is strained to a common cell with at least six of its atoms to a layer, and never to a smaller one or a multiple of that, even where the two lattices match, so it usually meets the face at many different sites. The work of adhesion is the work to part them, or twice the metal's surface energy if that is less. The contact angle follows from it by the Young–Dupré equation.", "method": "r²SCAN+rVV10 with PAW at 450 eV, in our DFT code. The learned potential PET-MAD searched for the face's reconstruction and the film's placing, and DFT relaxed the lowest that it found, with the ceramic's lower half held and the film's outer layers rigid. There is no dipole correction. Each material's crystal and surface energy, and an insulator's band edges, were calculated once beforehand, and aren't among this design's timed runs.", "check_against_measurements": {"summary": "The work of adhesion was compared with published wetting, mostly read at second hand (Harding 1970, Ogino 1973, Li 1992, Gladkikh 2015, and others). Nearly all is of liquid drops, whose works were divided by 0.78, the median ratio of the liquids' measured tensions to the calculated surface energies. On 46 pairs, changes were 0.73 J/m² off, against 0.84 for predicting none, but changes of substrate alone were no better than predicting none, and Fe, Co and Ni on silica came out about 1 J/m² too low. So the least change is supported only for a change of metal. A single contact angle, fitted to all pairs, does better, at 0.60. Pairs that reacted in the laboratory were left out, though some are allowed here, such as Ti on MgO. The angle was not scored, and the height and the barrier are unchecked. Three pairs that were found later, on Y₂O₃ and BaTiO₃, were missed by 0.4 to 0.6 J/m², and leave those figures nearly as they are. Only 16 of the listed crystals were compared, so the rest are unchecked, as are films of Sb, Bi and compounds.", "properties": {"work of adhesion": {"bar": "missed, with an error in a change of 0.73 J/m² where at most 0.45 was allowed, and 73% of signs right where 80% were needed", "least_change_taken_as_resolved": "0.8 J/m²"}}, "failed": {"a work of adhesion's change between two substrates": "an error in a change of 0.68 J/m², against a bar of 0.45 and 0.60 for predicting no change"}}, "warnings": ["To fit the cell, the film is strained by over 7% in one direction, far more than a thick film would hold. The work to part is that strained film's, while the metal's surface energy, which sets the contact angle and caps the work of adhesion, is the unstrained one.", "A barrier below about 1 eV may be no barrier at all, since r²SCAN's Fermi level stops near its own conduction edge, which lies up to 0.8 eV below HSE06's.", "This method makes chromium far too magnetic, with 2.4 to 2.8 μB inside test films and a lattice constant of 2.945 Å in our DFT code, and 2.7 μB and 2.950 Å for the crystal in VASP, against a measured 0.62 μB and 2.884 Å (as quoted by Harris-Lee et al. 2021, arXiv:2103.02532). Held nonmagnetic, in cells of other strains, its surface energy was a quarter higher, and its work to part about 0.1 J/m² higher on three oxides and 1.0 higher on one nitride. So its values needn't be real chromium's.", "The pair was screened for reactions by a potential with no spin, which can miss this metal's."], "work_of_adhesion_J_per_m2": 2.8, "work_to_part_J_per_m2": 2.8, "work_to_part_before_sides_relax_J_per_m2": 6.75, "work_to_part_by_PET_MAD_J_per_m2": 3.05, "given_back_as_sides_relax_J_per_m2": {"film": 0.17, "ceramic": 3.78}, "contact_angle_degrees": 96, "metal_surface_energy_J_per_m2": 3.13, "ceramic_surface_energy_mean_of_both_faces_J_per_m2": 1.89, "first_layer_above_highest_ceramic_atom_angstrom": 1.09, "first_layer_to_nearest_ceramic_atom": {"Cr–O": {"least_angstrom": 1.91, "mean_angstrom": 2.06, "film_atoms": 6, "film_atoms_near_the_least": 5, "near_means_within_angstrom": 0.35}, "Cr–Ga": {"least_angstrom": 2.45, "mean_angstrom": 2.86, "film_atoms": 6, "film_atoms_near_the_least": 3, "near_means_within_angstrom": 0.35}}, "in_the_top_angstrom_of_a_cell_of_the_bare_face": "3 O and 4 Ga", "area_angstrom2": 38.5, "film_principal_strains": [0.0726, -0.0248], "angle_as_laid_between_film_shortest_in_plane_bond_and_face_shortest_repeat_degrees": 0.0, "k_mesh": [5, 4, 1], "electron_barrier_with_HSE06_edges_eV": 0.0, "ceramic_HSE06_gap_on_its_mesh_eV": 4.76, "barrier_range_over_the_middle_atoms_eV": 0.47, "barrier_definition": "The bulk's HSE06 conduction edge, lined up on the electrostatic potential at the slab's middle atoms, less the slab's r²SCAN+rVV10 Fermi level. The range is the span of those atoms' line-ups. That span is between single sites of a thin, relaxed slab, and isn't the mean's error. In 173 test designs the innermost atoms alone moved the mean by at most about 0.25 eV.", "bulk_HSE06_and_r2SCAN_edges_seconds_on_16_CPUs": 32, "structure_relaxed_by_PET_MAD": {"cell_angstrom": [[0.476, 5.29, 0.0], [-7.277, 0.0, 0.0], [0.0, 0.0, 27.837]], "elements": ["O", "O", "O", "Ga", "Ga", "Ga", "Ga", "O", "O", "O", "O", "O", "O", "Ga", "Ga", "Ga", "Ga", "O", "O", "O", "O", "O", "O", "Ga", "Ga", "Ga", "Ga", "O", "O", "O", "O", "O", "O", "Ga", "Ga", "Ga", "Ga", "O", "O", "O", "Cr", "Cr", "Cr", "Cr", "Cr", "Cr", "Cr", "Cr", "Cr", "Cr", "Cr", "Cr", "Cr", "Cr", "Cr", "Cr", "Cr", "Cr", "Cr", "Cr", "Cr", "Cr", "Cr", "Cr"], "positions_angstrom": [[-2.686, 0.122, 5.504], [-4.162, 2.652, 5.604], [-6.798, 3.568, 5.5], [-2.669, 1.766, 6.456], [-0.636, 4.671, 6.34], [-3.717, 4.395, 6.15], [-6.005, 2.159, 6.355], [-2.397, 3.52, 7.215], [-0.661, 1.364, 6.819], [-5.316, 0.319, 6.999], [-5.347, 2.706, 8.026], [-0.277, 4.52, 8.222], [-2.886, 0.899, 8.183], [-5.84, 4.209, 8.942], [-4.634, 1.17, 8.854], [-0.938, 1.153, 8.789], [-2.177, 4.195, 8.963], [-3.949, 4.486, 9.644], [-6.49, 0.803, 9.644], [-1.581, 2.645, 9.865], [-1.816, -0.009, 10.461], [-4.236, 1.829, 10.645], [-6.228, 3.486, 10.702], [-2.5, 1.525, 11.304], [-0.679, 3.754, 11.362], [-4.406, 3.822, 11.425], [-6.039, 1.489, 11.425], [-2.641, 3.422, 12.097], [-0.51, 1.879, 12.184], [-5.459, 0.014, 12.584], [-5.182, 2.652, 12.909], [-0.303, 4.515, 13.199], [-2.874, 0.747, 13.072], [-5.902, 3.93, 14.11], [-4.537, 1.226, 14.024], [-1.091, 1.159, 13.815], [-2.106, 4.111, 13.726], [-2.819, -0.33, 15.382], [-7.388, 0.932, 15.457], [-1.93, 2.583, 14.796], [-3.154, 3.475, 16.44], [-0.843, 5.046, 16.642], [-5.252, 7.188, 16.349], [-3.269, 6.176, 16.529], [-0.951, 2.47, 16.56], [-5.886, 4.59, 16.459], [-4.42, 5.305, 18.3], [-1.837, 6.989, 18.334], [-6.959, 3.513, 18.313], [-2.144, 4.296, 18.381], [-6.673, 6.215, 18.408], [-4.626, 2.692, 18.303], [-3.37, 3.507, 20.255], [-0.786, 5.27, 20.255], [-5.478, 7.033, 20.255], [-3.132, 6.152, 20.255], [-1.024, 2.625, 20.255], [-5.716, 4.388, 20.255], [-4.424, 5.27, 22.337], [-1.84, 7.033, 22.337], [-7.008, 3.507, 22.337], [-2.078, 4.388, 22.337], [-6.77, 6.152, 22.337], [-4.662, 2.625, 22.337]]}, "structure_relaxed_by_DFT": {"cell_angstrom": [[0.476, 5.29, 0.0], [-7.277, 0.0, 0.0], [0.0, 0.0, 27.837]], "elements": ["O", "O", "O", "Ga", "Ga", "Ga", "Ga", "O", "O", "O", "O", "O", "O", "Ga", "Ga", "Ga", "Ga", "O", "O", "O", "O", "O", "O", "Ga", "Ga", "Ga", "Ga", "O", "O", "O", "O", "O", "O", "Ga", "Ga", "Ga", "Ga", "O", "O", "O", "Cr", "Cr", "Cr", "Cr", "Cr", "Cr", "Cr", "Cr", "Cr", "Cr", "Cr", "Cr", "Cr", "Cr", "Cr", "Cr", "Cr", "Cr", "Cr", "Cr", "Cr", "Cr", "Cr", "Cr"], "positions_angstrom": [[-2.686, 0.122, 5.504], [-4.162, 2.652, 5.604], [-6.798, 3.568, 5.5], [-2.669, 1.766, 6.456], [-0.636, 4.671, 6.34], [-3.717, 4.395, 6.15], [-6.005, 2.159, 6.355], [-2.397, 3.52, 7.215], [-0.661, 1.364, 6.819], [-5.316, 0.319, 6.999], [-5.347, 2.706, 8.026], [-0.277, 4.52, 8.222], [-2.886, 0.899, 8.183], [-5.84, 4.209, 8.942], [-4.634, 1.17, 8.854], [-0.938, 1.153, 8.789], [-2.177, 4.195, 8.963], [-3.949, 4.486, 9.644], [-6.49, 0.803, 9.644], [-1.581, 2.645, 9.865], [-1.815, -0.004, 10.434], [-4.225, 1.843, 10.614], [-6.24, 3.482, 10.677], [-2.5, 1.529, 11.308], [-0.677, 3.766, 11.379], [-4.404, 3.812, 11.42], [-6.04, 1.499, 11.425], [-2.639, 3.429, 12.09], [-0.519, 1.879, 12.169], [-5.452, 0.014, 12.5], [-5.196, 2.634, 12.879], [-0.314, 4.514, 13.186], [-2.875, 0.754, 13.044], [-5.86, 3.982, 14.065], [-4.533, 1.202, 14.031], [-1.099, 1.17, 13.814], [-2.118, 4.124, 13.74], [-2.827, -0.297, 15.37], [-7.379, 0.922, 15.427], [-1.954, 2.588, 14.786], [-3.306, 3.487, 16.429], [-0.863, 5.057, 16.692], [-5.329, 7.221, 16.352], [-3.184, 6.192, 16.606], [-0.978, 2.426, 16.551], [-5.741, 4.554, 16.448], [-4.402, 5.263, 18.582], [-1.827, 7.01, 18.617], [-6.962, 3.462, 18.611], [-2.071, 4.327, 18.652], [-6.729, 6.132, 18.652], [-4.643, 2.646, 18.585], [-3.342, 3.482, 20.705], [-0.758, 5.245, 20.705], [-5.451, 7.008, 20.705], [-3.105, 6.127, 20.705], [-0.996, 2.6, 20.705], [-5.689, 4.364, 20.705], [-4.397, 5.245, 22.788], [-1.813, 7.008, 22.788], [-6.981, 3.482, 22.788], [-2.05, 4.364, 22.788], [-6.743, 6.127, 22.788], [-4.634, 2.6, 22.788]]}, "notes_on_the_results": {"warnings": ["The ceramic's top, from which the height is taken, is at its highest O, and 0.63 Å above the bare face's. Of the atoms in its outer 1 Å, 2 of 3 O have risen by 0.63 to 0.66 Å, 1 of 4 Ga has risen by 0.11 Å and 3 of 4 Ga have sunk by 0.10 to 0.14 Å. The rest have kept their heights within 0.1 Å.", "Relaxed from where they part, the two sides would give 2.89 J/m². The work to part is less, since a side lies lower when it's relaxed as it was first made."]}, "run_times": ["search of a film's placings with PET-MAD (64 atoms): 65 s on 16 vCPUs (AMD EPYC).", "r²SCAN+rVV10 relaxation of a slab in our DFT code, 7 runs (24 to 64 atoms): 57 to 460 s each on 16 vCPUs (AMD EPYC).", "r²SCAN+rVV10 levels of a slab in our DFT code (64 atoms): 92 s on 16 vCPUs (AMD EPYC)."]}